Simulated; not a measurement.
{"material": "amorphous Sc₂O₃", "defect": "interstitial N", "method": "These results are calculated by density functional theory, in the hybrid HSE06 unless a key names another functional. The film is modelled by 6 periodic cells, with no surface, which were chosen from 11 for a low energy and a wide gap. First the learned potential PET-MAD-S 1.6 quenched them from the melt at about 300 K/ps, with springs to keep hot anions from pairing. r²SCAN then aged each by keeping whichever of over 100 local disturbances lowered it, and r²SCAN+rVV10 relaxed it to zero stress. Plain r²SCAN then relaxed its atoms once more. Each site is a random hollow of a cell. The film only relaxes about the defect, and isn't melted or annealed with it, so an impurity that was there during growth may be bonded otherwise. The search can move the defect by a bond or more, and to another place at each charge. Our plane-wave PAW DFT code relaxed each charge at fixed volume and spin, first in r²SCAN (500 eV) from distorted starts and from the neighbouring charges' structures, and then in HSE06 (450 eV) from the best of those, at Γ. Spin–orbit coupling and zero-point motion are left out. Charged cells have Kumagai and Oba's correction, and vertical levels that of Gake et al., both in our own code, with the film's dielectric constants from perturbation theory in r²SCAN, at Γ in one to three of its cells. A carrier that is trapped away from the defect gets a point charge of its own, even in a neutral cell. With a distant carrier the correction is rough, and can be off by more than the error stated below.", "known_error": "In our tests, mostly on vacancies, H and main-group guests in oxides and nitrides, a site's thermodynamic level in HSE06 moved by 0.05 eV in VASP at the same structures (root mean square), by 0.2 in a cell four times as large, and by 0.2 with 60% more starts, which moved a mean of six sites by 0.1. Most hardly moved, and a few by 1 eV or more. Those starts moved HSE06's vertical levels by 0.4 eV, and formation energies in both HSE06 and r²SCAN by 0.2, apart from two sites in Si₃N₄. Where we compared them, HSE06's gaps of such cells lay from about 1.5 eV under measured ones (SiO₂ and AlN) to about 1 over (Nb₂O₅), so whether a level near an edge is in a real film's gap isn't settled.", "check_against_measurements": "In HSE06, eleven vertical levels in amorphous oxides were 0.9 eV from measured absorption, photoemission and detrapping energies (root mean square), which misses our bar of 0.6, though an absorption also has the attraction that these leave out. The error in a change was 1.2 eV, against 2.1 for predicting none. HSE06's thermodynamic levels in two silicate glasses failed against redox potentials in melts: under 80% of pairs were in order, and changes were worse than predicting none. A melt compensates each charge and these cells don't, and the errors follow the defect's charge, by about 1 eV for each unit.", "definitions": "A level is the Fermi level at which two relaxed charges are equal in energy, whatever barrier lies between them. A vertical level keeps the atoms of its first charge, and has no attraction between electron and hole. Each method's edges are its own highest filled and lowest empty levels of the same cell with nothing added. They can be tail states, and they and the film's own traps can lie on the miscoordinated atoms that a fast quench leaves. U is the level at which a charge gains an electron less that at which it loses one. It is given only at sites where every carrier is on or beside the defect, so its mean needn't be the difference of the mean levels. A carrier counts as spread if under about half of it lies in a sphere of 15 atoms' volume. So small a cell can't hold a shallow, hydrogen-like state. A state with no unpaired electron is spin-restricted. Each method has its own state of each charge, which is the lowest that it found, except that one with a spread carrier has to be 0.7 eV lower to count, and one with a carrier trapped elsewhere 0.5 eV. Charges that weren't tried can be lower, as the film itself can trap further carriers. A bond is any contact within 0.45 Å of the covalent radii's sum that no third atom bridges at over 80°. But two cations, or two anions, that have two N or O neighbours in common count as bonded only if they share a filled orbital near the gap. Formation energies have the Fermi level at the method's own valence edge, and exchange atoms with N₂ molecules. They leave out what the glass itself gained, where undoing the defect shows a gain.", "charges_tried": ["+1", "0", "−1", "−2", "−3"], "sites": 5, "further_sites_left_out_as_their_cells_began_to_crystallise_in_the_search": ["site 1 of 6"], "levels": [{"charges": "+1/0", "above_valence_edge_in_hse06_ev": {"mean": 2.52, "standard_deviation": 0.49, "sites": 5}, "below_conduction_edge_in_hse06_ev": {"mean": 2.95, "standard_deviation": 0.39, "sites": 5}, "above_valence_edge_by_site_in_hse06_ev": [2.69, 2.3, 3.03, 1.78, 2.78], "above_valence_edge_in_r2scan_ev": {"mean": 1.64, "standard_deviation": 0.45, "sites": 5}}, {"charges": "0/−1", "above_valence_edge_in_hse06_ev": {"mean": 2.65, "standard_deviation": 0.26, "sites": 5}, "below_conduction_edge_in_hse06_ev": {"mean": 2.81, "standard_deviation": 0.22, "sites": 5}, "above_valence_edge_by_site_in_hse06_ev": [2.68, 2.34, 3.06, 2.55, 2.64], "above_valence_edge_in_r2scan_ev": {"mean": 1.87, "standard_deviation": 0.25, "sites": 5}, "notes_on_hse06": ["At 1 of the 5 sites neither charge is the lowest anywhere in the gap."]}, {"charges": "−1/−2", "above_valence_edge_in_hse06_ev": {"mean": 3.34, "standard_deviation": 0.35, "sites": 5}, "below_conduction_edge_in_hse06_ev": {"mean": 2.13, "standard_deviation": 0.42, "sites": 5}, "above_valence_edge_by_site_in_hse06_ev": [3.35, 3.74, 2.82, 3.23, 3.55], "above_valence_edge_in_r2scan_ev": {"mean": 2.43, "standard_deviation": 0.26, "sites": 5}, "notes_on_hse06": ["At 1 of the 5 sites neither charge is the lowest anywhere in the gap."]}, {"charges": "−2/−3", "above_valence_edge_in_hse06_ev": {"mean": 2.66, "standard_deviation": 0.33, "sites": 5}, "below_conduction_edge_in_hse06_ev": {"mean": 2.81, "standard_deviation": 0.44, "sites": 5}, "above_valence_edge_by_site_in_hse06_ev": [2.37, 2.52, 2.59, 3.23, 2.58], "above_valence_edge_in_r2scan_ev": {"mean": 1.94, "standard_deviation": 0.31, "sites": 5}}, {"charges": "+1/−1", "above_valence_edge_in_hse06_ev": {"mean": 2.58, "standard_deviation": 0.35, "sites": 5}, "below_conduction_edge_in_hse06_ev": {"mean": 2.88, "standard_deviation": 0.26, "sites": 5}, "above_valence_edge_by_site_in_hse06_ev": [2.68, 2.32, 3.04, 2.17, 2.71], "above_valence_edge_in_r2scan_ev": {"mean": 1.76, "standard_deviation": 0.32, "sites": 5}}, {"charges": "0/−2", "above_valence_edge_in_hse06_ev": {"mean": 2.99, "standard_deviation": 0.08, "sites": 5}, "below_conduction_edge_in_hse06_ev": {"mean": 2.47, "standard_deviation": 0.15, "sites": 5}, "above_valence_edge_by_site_in_hse06_ev": [3.01, 3.04, 2.94, 2.89, 3.09], "above_valence_edge_in_r2scan_ev": {"mean": 2.15, "standard_deviation": 0.09, "sites": 5}, "notes_on_hse06": ["At 3 of the 5 sites neither charge is the lowest anywhere in the gap."]}, {"charges": "−1/−3", "above_valence_edge_in_hse06_ev": {"mean": 3.0, "standard_deviation": 0.21, "sites": 5}, "below_conduction_edge_in_hse06_ev": {"mean": 2.47, "standard_deviation": 0.34, "sites": 5}, "above_valence_edge_by_site_in_hse06_ev": [2.86, 3.13, 2.71, 3.23, 3.06], "above_valence_edge_in_r2scan_ev": {"mean": 2.18, "standard_deviation": 0.19, "sites": 5}}, {"charges": "+1/−3", "above_valence_edge_in_hse06_ev": {"mean": 2.79, "standard_deviation": 0.09, "sites": 5}, "below_conduction_edge_in_hse06_ev": {"mean": 2.67, "standard_deviation": 0.13, "sites": 5}, "above_valence_edge_by_site_in_hse06_ev": [2.77, 2.73, 2.87, 2.7, 2.89], "above_valence_edge_in_r2scan_ev": {"mean": 1.97, "standard_deviation": 0.1, "sites": 5}}], "vertical_levels": [{"from_charge": "+1", "to_charge": "0", "above_valence_edge_in_hse06_ev": {"mean": 4.61, "standard_deviation": 0.46, "sites": 3}, "below_conduction_edge_in_hse06_ev": {"mean": 0.84, "standard_deviation": 0.41, "sites": 3}, "above_valence_edge_by_site_in_hse06_ev": [null, 4.34, 5.14, null, 4.34], "notes_on_hse06": ["At 2 of the 5 sites there is no value, as a carrier lay away from the defect, the orbital nearest the gap wasn't the defect's, the changed state wasn't found on it, or a calculation failed. The mean leaves such sites out."]}, {"from_charge": "0", "to_charge": "+1", "above_valence_edge_in_hse06_ev": {"mean": 0.63, "standard_deviation": 0.37, "sites": 5}, "below_conduction_edge_in_hse06_ev": {"mean": 4.84, "standard_deviation": 0.31, "sites": 5}, "above_valence_edge_by_site_in_hse06_ev": [0.61, 0.28, 0.72, 0.33, 1.19]}, {"from_charge": "0", "to_charge": "−1", "above_valence_edge_in_hse06_ev": {"mean": 4.24, "standard_deviation": 0.36, "sites": 5}, "below_conduction_edge_in_hse06_ev": {"mean": 1.22, "standard_deviation": 0.31, "sites": 5}, "above_valence_edge_by_site_in_hse06_ev": [4.45, 3.74, 4.66, 4.32, 4.03]}, {"from_charge": "−1", "to_charge": "0", "above_valence_edge_in_hse06_ev": {"mean": 1.04, "standard_deviation": 0.23, "sites": 5}, "below_conduction_edge_in_hse06_ev": {"mean": 4.42, "standard_deviation": 0.25, "sites": 5}, "above_valence_edge_by_site_in_hse06_ev": [0.91, 0.98, 1.44, 0.87, 1.02]}, {"from_charge": "−2", "to_charge": "−1", "above_valence_edge_in_hse06_ev": {"mean": 0.81, "standard_deviation": 0.18, "sites": 5}, "below_conduction_edge_in_hse06_ev": {"mean": 4.65, "standard_deviation": 0.23, "sites": 5}, "above_valence_edge_by_site_in_hse06_ev": [0.9, 1.06, 0.65, 0.61, 0.85]}, {"from_charge": "−2", "to_charge": "−3", "above_valence_edge_in_hse06_ev": {"mean": 4.21, "standard_deviation": 0.26, "sites": 5}, "below_conduction_edge_in_hse06_ev": {"mean": 1.25, "standard_deviation": 0.38, "sites": 5}, "above_valence_edge_by_site_in_hse06_ev": [4.15, 4.48, 3.92, 4.48, 4.02]}, {"from_charge": "−3", "to_charge": "−2", "above_valence_edge_in_hse06_ev": {"mean": 1.37, "standard_deviation": 0.38, "sites": 5}, "below_conduction_edge_in_hse06_ev": {"mean": 4.1, "standard_deviation": 0.46, "sites": 5}, "above_valence_edge_by_site_in_hse06_ev": [1.13, 1.08, 1.33, 2.01, 1.28]}], "u_by_charge_in_hse06_ev": {"0": {"mean": 0.14, "standard_deviation": 0.36, "sites": 5}, "−1": {"mean": 0.68, "standard_deviation": 0.6, "sites": 5}, "−2": {"mean": -0.68, "standard_deviation": 0.53, "sites": 5}}, "states_in_hse06": [{"charge": "+1", "sites_by_where_its_carriers_lie": {"on or beside the defect": 5}, "sites_where_it_is_the_lowest_of_the_charges_tried_somewhere_in_the_gap": 5, "sites_by_unpaired_electrons": {"2": 3, "0": 2}, "sites_by_element_with_most_spin": {"N": 3}, "sites_with_a_new_bond_between_anions": {"N–O": 5}, "spin_on_the_added_N_where_the_state_has_unpaired_electrons": {"mean": 1.33, "standard_deviation": 0.04, "sites": 3}, "bonds_of_the_added_N": {"Sc": {"mean_number": 1.8, "mean_length_angstrom": 2.32}, "O": {"mean_number": 1.4, "mean_length_angstrom": 1.36}}, "formation_energy_in_hse06_ev": {"mean": 1.13, "standard_deviation": 0.36, "sites": 5}, "formation_energy_in_r2scan_ev": {"mean": 1.74, "standard_deviation": 0.34, "sites": 5}}, {"charge": "0", "sites_by_where_its_carriers_lie": {"on or beside the defect": 5}, "sites_where_it_is_the_lowest_of_the_charges_tried_somewhere_in_the_gap": 2, "sites_by_unpaired_electrons": {"1": 5}, "sites_by_element_with_most_spin": {"N": 5}, "sites_with_a_new_bond_between_anions": {"N–O": 5}, "spin_on_the_added_N_where_the_state_has_unpaired_electrons": {"mean": 0.68, "standard_deviation": 0.07, "sites": 5}, "bonds_of_the_added_N": {"Sc": {"mean_number": 2.8, "mean_length_angstrom": 2.3}, "O": {"mean_number": 1.0, "mean_length_angstrom": 1.35}}, "formation_energy_in_hse06_ev": {"mean": 3.64, "standard_deviation": 0.29, "sites": 5}, "formation_energy_in_r2scan_ev": {"mean": 3.39, "standard_deviation": 0.28, "sites": 5}}, {"charge": "−1", "sites_by_where_its_carriers_lie": {"on or beside the defect": 5}, "sites_where_it_is_the_lowest_of_the_charges_tried_somewhere_in_the_gap": 4, "sites_by_unpaired_electrons": {"0": 5}, "sites_with_a_new_bond_between_anions": {"N–O": 5}, "bonds_of_the_added_N": {"Sc": {"mean_number": 3.4, "mean_length_angstrom": 2.17}, "O": {"mean_number": 1.0, "mean_length_angstrom": 1.49}}, "formation_energy_in_hse06_ev": {"mean": 6.3, "standard_deviation": 0.42, "sites": 5}, "formation_energy_in_r2scan_ev": {"mean": 5.26, "standard_deviation": 0.42, "sites": 5}}, {"charge": "−2", "sites_by_where_its_carriers_lie": {"on or beside the defect": 5}, "sites_where_it_is_the_lowest_of_the_charges_tried_somewhere_in_the_gap": 0, "sites_by_unpaired_electrons": {"1": 5}, "sites_by_element_with_most_spin": {"N": 5}, "spin_on_the_added_N_where_the_state_has_unpaired_electrons": {"mean": 0.82, "standard_deviation": 0.02, "sites": 5}, "bonds_of_the_added_N": {"Sc": {"mean_number": 4.2, "mean_length_angstrom": 2.27}}, "formation_energy_in_hse06_ev": {"mean": 9.63, "standard_deviation": 0.4, "sites": 5}, "formation_energy_in_r2scan_ev": {"mean": 7.69, "standard_deviation": 0.41, "sites": 5}}, {"charge": "−3", "sites_where_it_is_the_lowest_of_the_charges_tried_somewhere_in_the_gap": 5, "sites_by_unpaired_electrons": {"0": 5}, "bonds_of_the_added_N": {"Sc": {"mean_number": 4.4, "mean_length_angstrom": 2.15}}, "formation_energy_in_hse06_ev": {"mean": 12.29, "standard_deviation": 0.18, "sites": 5}, "formation_energy_in_r2scan_ev": {"mean": 9.63, "standard_deviation": 0.22, "sites": 5}}], "film": {"cells": 6, "atoms_in_a_cell": {"O": 63, "Sc": 42}, "atoms_of_all_its_cells_by_number_of_bonds_in_r2scan": {"O": {"3": 54, "4": 289, "5": 35}, "Sc": {"5": 50, "6": 171, "7": 31}}, "density_in_r2scan_rvv10_g_per_cm3": 3.82, "static_dielectric_constant_in_r2scan": 20.23, "electronic_dielectric_constant_in_r2scan": 4.37, "gap_in_hse06_ev": 5.48, "gap_in_r2scan_ev": 4.2, "cells_found_to_trap_one_hole_stably_with_nothing_added_in_hse06": "6 of 6", "level_of_that_hole_above_valence_edge_in_hse06_ev": {"mean": 0.9, "standard_deviation": 0.07, "sites": 6}, "cells_found_to_trap_one_electron_stably_with_nothing_added_in_hse06": "6 of 6", "level_of_that_electron_above_valence_edge_in_hse06_ev": {"mean": 4.99, "standard_deviation": 0.14, "sites": 6}}, "run_times": ["a batch of r²SCAN relaxations in our DFT code, 227 runs (105 to 106 atoms): 13 to 881 s each on 16 vCPUs (AMD EPYC, Intel Xeon).", "a batch of HSE06 relaxations in our DFT code, 47 runs (2 to 106 atoms): 13 to 559 s each on 16 vCPUs (AMD EPYC, Intel Xeon).", "a batch of HSE06 single points in our DFT code, 6 runs (106 atoms): 324 to 650 s each on 16 vCPUs (AMD EPYC)."]}